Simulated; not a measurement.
{"formula": "Cs3MnF7", "space_group": "P4/mbm", "property": "band gap and magnetic moments under pressure", "method": {"name": "r²SCAN+U (U = 1.7 eV on Mn), from cells of slightly less and more volume with the shape and atoms relaxed, at 0 K", "program": "dft", "known_error": "In our tests of r²SCAN on nine mostly stiff crystals without moments, the gap's dE/d ln V was on average 1.0 eV from the measured one and its dE/dP 7 meV per GPa, though a soft crystal's error per GPa can be many times that, and those tests say nothing of a magnet's slopes."}, "notes": ["The remaining notes are on the crystal's structure and ground state.", "In our tests on five chlorides and bromides, the gap in r²SCAN with a U was up to 1.5 eV too narrow. We have tested no fluoride, whose gap may be several eV too narrow.", "r²SCAN+U can choose the wrong magnetic order, or give one to a crystal that really has none."], "caution": "Some of these results are doubtful; see the notes after them.", "values": {"gap_slope_with_pressure_meV_per_GPa": -19.9, "gap_slope_with_log_volume_eV": 0.52, "least_direct_gap_slope_with_log_volume_eV": 0.54, "log_moment_slope_with_log_volume": 0.04, "hydrostatic_bulk_modulus_GPa": 26.2}, "structure": {"cell": {"a": 8.337, "c": 6.24}, "sites": [["Cs", "2a", 0, 0, 0], ["Cs", "4h", 0.1914, 0.6914, 0.5], ["Mn", "2d", 0, 0.5, 0], ["F", "2b", 0, 0, 0.5], ["F", "4g", 0.1537, 0.6537, 0], ["F", "8k", 0.3919, 0.8919, 0.2072]], "relaxed_in": "r²SCAN+U (U = 1.7 eV on Mn)", "starting_structure": "a measured one from the Crystallography Open Database"}, "ground_state": {"method": "r²SCAN+U", "program": "dft", "energy_above_hull_meV_per_atom": 0, "band_gap_eV": 2.6, "magnetic_order": "ferromagnetic", "kind_of_order_is_decided_in_this_method": false}, "notes_on_the_results": {"notes": ["With 2% less and more volume (steps of 0.02 in ln V), and the shape and atoms relaxed, in the same magnetic order, the pressure changes by +0.56 and −0.49 GPa, which is a bulk modulus of 26.2 GPa. Each 1% of volume changes a by 0.42% and c by 0.17%.", "The r²SCAN+U gap changes by −10 meV when squeezed and by +11 meV when stretched, so dE/d ln V is 0.52 eV and dE/dP is −19.9 meV per GPa.", "The least direct gap changes by −10 meV when squeezed and by +11 meV when stretched, so its dE/d ln V is 0.54 eV and its dE/dP is −20.5 meV per GPa.", "The integral of the spin density's size, which is 0.30 μB per atom, changes by −0.08% when squeezed and by +0.07% when stretched, so d ln m/d ln V is 0.04. The net moment doesn't change.", "A slope of under 1 eV in the volume is within the method's error, so even its sign is unsure.", "The remaining notes are on the crystal's structure and ground state.", "The magnetic order is undecided, since the lowest states are too close to rank with confidence."]}, "run_times": {"this_property": ["r²SCAN+U relaxation in a fixed cell, 5 runs (22 atoms, 96 k-points, spin-polarised): from 16 s (1 step) to 30 s (2 steps) on 16 vCPUs (AMD EPYC), summing to 2.0 min.", "r²SCAN+U single point with band energies, 3 runs (22 atoms, 96 k-points, bands at 31 k-points, spin-polarised): 21 to 29 s each on 16 vCPUs (AMD EPYC), summing to 72 s.", "Together these used 51 vCPU-minutes."]}}